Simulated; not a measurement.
{"formula": "Tl3Tb2SbSe6", "space_group": "C2/m", "property": "band gap", "method": {"name": "HSE06, without phonons or spin–orbit coupling, but for the values that name the coupling", "program": "our DFT code", "known_error": "In our tests on six semiconductors with 4f electrons in the core, HSE06's gap was narrower than the measured one, mostly an edge of absorption, by 0.35 eV on average and by up to 0.6."}, "notes": ["Real 4f levels can lie within the gap, and absorb light below it.", "Coordinates of k are in the reciprocal axes of the conventional cell.", "The remaining notes are on the crystal's structure and ground state.", "Tb is calculated as trivalent, with its 4f electrons held in the core, so their moment and levels are left out. Its PAW file is pslibrary's, regenerated with an added f projector that was set by agreement with VASP.", "The ground state's values with spin–orbit coupling are our DFT code's without it, plus the changes that VASP finds in r²SCAN, since our DFT code can't add it with our PAW files that hold 4f electrons in the core."], "caution": "The crystal's structure or ground state is in some doubt; see the notes after the results.", "structure": {"cell": {"a": 7.2, "b": 12.478, "c": 7.998, "beta": 107.46}, "sites": [["Tl", "2a", 0, 0, 0], ["Tl", "4g", 0, 0.3318, 0], ["Tb", "4h", 0, 0.1666, 0.5], ["Sb", "2d", 0, 0.5, 0.5], ["Se", "4i", 0.2361, 0, 0.7087], ["Se", "8j", 0.2357, 0.3333, 0.707]], "relaxed_in": "r²SCAN+rVV10", "starting_structure": "a calculated one from the Alexandria database"}, "values": {"band_gap_eV": 1.03, "gap_type": "indirect", "valence_top_at": "zone-boundary point k = (0, 0, 0.5)", "conduction_bottom_at": "zone-boundary point k = (0, 1, 0)", "least_direct_gap_eV": 1.7, "least_direct_gap_at": "zone-boundary point k = (0, 1, 0)", "band_gap_with_spin_orbit_eV": 0.89, "least_direct_gap_with_spin_orbit_eV": 1.58}, "ground_state": {"method": "r²SCAN+rVV10", "program": "our DFT code", "energy_above_hull_meV_per_atom": 3, "band_gap_eV": 0.79, "band_gap_with_spin_orbit_eV": 0.66, "magnetic_order_without_4f_moments": "none"}, "notes_on_the_results": {"notes": ["The gap with spin–orbit coupling is HSE06's, less the 0.14 eV that the coupling takes from the gap in VASP's r²SCAN on this structure. That is only an estimate, and may be too wide, since VASP's band edges weren't searched for. The least direct gap with it is estimated in the same way. The coupling can't be added in our DFT code, since our PAW files with 4f electrons in the core are only scalar-relativistic.", "The remaining notes are on the crystal's structure and ground state.", "The ground state's band edges weren't searched for again with spin–orbit coupling, so its gap with that may be too wide."]}, "run_times": {"this_property": ["Our DFT code, HSE06 single point with band energies (12 atoms, 48 k-points, bands at 2 k-points): 4.2 min on 16 vCPUs (Intel Xeon)."]}}